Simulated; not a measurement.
{"formula": "GeS", "space_group": "Pnma", "property": "relaxed structure and ground state", "method": {"name": "LDA", "program": "dft", "in_general": "The crystal is relaxed with density functional theory in a plane-wave PAW code, using LDA, the local density approximation, with spin. DFT starts from a learned potential's guess (PET-MAD or PET-OMat) where that lies near the starting structure, and from the starting structure too where the guess goes far. A few collinear magnetic orders are tried wherever a moment survives, and the relaxation keeps the starting symmetry unless such an order lowers it. All this is at 0 K, for perfectly ordered crystals, without zero-point energy, spin–orbit coupling, a Hubbard U or long-range dispersion forces.", "caveats": ["Its PAW files were made for PBE, and in tests two programs' LDA formation energies typically differed by 0.01 eV per atom, and by 0.02 in oxides."]}, "values": {"volume_Å3_per_atom": 18.96, "density_g_per_cm3": 4.58, "formation_energy_eV_per_atom": -0.322, "band_gap_eV": 0.71, "least_direct_gap_eV": 1.03, "magnetic_order": "none"}, "structure": {"cell": {"a": 10.182, "b": 3.641, "c": 4.092}, "sites": [["Ge", "4c", 0.1184, 0.25, 0.1197], ["S", "4c", 0.353, 0.25, 1.0073]], "relaxed_in": "LDA", "starting_structure": "a measured one from the Crystallography Open Database", "before_relaxation": {"space_group": "Pnma", "cell": {"a": 10.47, "b": 3.641, "c": 4.297}, "sites": [["Ge", "4c", 0.122, 0.25, 0.127], ["S", "4c", 0.3491, 0.25, 0.9989]]}}, "measured": ["Measured at an unlisted temperature: a = 10.470 Å, b = 3.641 Å and c = 4.297 Å (Bissert and Hesse, Acta Crystallographica B 34, 1322, 1978; COD 2107064). The relaxed volume is 7.4% smaller. In the measured cell, the relaxed fractional coordinates put every atom within 0.06 Å of its measured place."], "notes_on_the_results": {"notes": ["Relaxed GeS: space group Pnma, 8 atoms in the primitive cell, 18.96 Å³ per atom, 4.58 g/cm³", "Neighbours: Ge has 6 S (3 at 2.43, 1 at 3.10 and 2 at 3.11 Å) [GeS₃ trigonal pyramid; 1 more S at 3.73 Å]. S has 6 Ge (3 at 2.43, 1 at 3.10 and 2 at 3.11 Å). The shortest Ge–Ge distance is 3.18 Å.", "The strongest bonds, judged by their lengths, form layers, and the shortest contact between those is Ge–S at 3.10 Å.", "Formation energy: −0.322 eV per atom, from Ge (space group Fd-3m) and orthorhombic S₈ (space group Fddd).", "Magnetism: no moments survive from a start with parallel spins.", "Band gap (LDA): 0.71 eV, indirect, from a point near k = (0, 0, 0.3) to Γ. The least direct gap is 1.03 eV, at a point near k = (0, 0, 0.03). Here k is in the reciprocal axes of the conventional cell."]}, "run_times": {"this_calculation": ["LDA single point (8 atoms, 60 k-points, spin-polarised): 5 s on 4 vCPUs (Intel Xeon).", "LDA relaxation, 3 runs (8 atoms): from 8 s (120 k-points, 2 steps) to 39 s (120 k-points, 13 steps) on 4 vCPUs (Intel Xeon), summing to 71 s.", "LDA single point with band energies, 2 runs (8 atoms, 168 k-points): 4 s (bands at 29 k-points) and 9 s (bands at 159 k-points) on 4 vCPUs (Intel Xeon).", "Together these used 5.9 vCPU-minutes."]}}